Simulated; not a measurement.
{"material": "amorphous Si₀.₇Al₀.₃O₀.₇₄N₀.₇₄ on monolayer MoS₂", "family": "amorphous insulators on monolayer channels", "design": {"channel": "MoS2", "host": "Si", "guest": "Al", "share": 0.3, "nitrogen": 0.5}, "what": "one periodic stack of amorphous Si₀.₇Al₀.₃O₀.₇₄N₀.₇₄ and monolayer MoS₂, with two interfaces", "formula": "Al17Mo12H8N43O43S24Si39", "method": "A stack is periodic, with one perfect trigonal prismatic sheet of 12 formula units between the two faces of a film of the insulator. The film was melted and quenched alone by the learned potential PET-MAD, with every mass set to 25 u, and four hydrogens on each face, which extra anions balance (two H₂O in an oxide). Restraints kept it within 21 Å, the anions apart, and each hydrogen on an anion near its face. That potential, with D3's dispersion, laid the sheet on the film and set the stack's height. Then r²SCAN+rVV10 relaxed its atoms for up to about eight steps at Γ, and r²SCAN at one other k-point lined up the sheet and the film's middle by the potentials at their atoms. The insulator's edges are medians over 6 cells of the glass alone, which PET-MAD quenched and r²SCAN relaxed. They are from PBE0 with 1/ε∞ of exact exchange, in one snapshot of PET-MAD's zero-point and 300 K vibrations. The sheet is cut from the 2H crystal, as r²SCAN+rVV10 relaxes that. Its edges are the free sheet's in HSE06, each moved as spin–orbit coupling moves r²SCAN's. The code is our DFT code, but for the crystal, the spin–orbit shifts and the glass's ε∞, which are VASP's.", "check_against_measurements": {"summary": "This method failed its check, against 20 barriers for holes by photoemission on MoS₂ and WS₂ of one or more layers. A change of insulator was 1.31 eV off (root mean square), where 0.5 was allowed and predicting no change gives 1.28. The values were 1.0 eV off, and the worst, one each of TiO₂ and ZnO, 2.5 eV. Three changes of channel on silica were 0.95 eV off, against 0.57. Six conduction edges by internal photoemission were from 0.4 eV too low to 1.4 eV too high. These figures are from before hydrogen was tethered to the anions in the melt. The channel's gap, which the barrier for electrons subtracts, is unchecked, as are the density, the permittivity and the bonds.", "properties": {}}, "caveats": ["The barriers rest on the dipoles of the film's faces, which the potential and the assumed amount of hydrogen set, and the standard errors leave that out. The potential feels no long-range field, and nothing keeps a film unpolarised. So a stack's barriers are for the film's middle, between faces whose own can differ by 2 eV. An insulator that is grown on a sheet may meet it quite differently, and its screening of the sheet's gap isn't included.", "A stack has a gap if r²SCAN gives it over 0.3 eV at its one k-point. The others are averaged in, and the mean is unsound if they are the majority.", "By our own rule, a cell is partly crystallised if its cations' strongest Bragg peak is over half a perfect crystal's. Glassy ones have 0.15 to 0.4 of it, and some lie between.", "The hybrid's gaps of these glasses can miss those of real films by about 2 eV either way. Silica's is 9.9 eV against a measured 8.9 (Afanas'ev and Stesmans, 2000).", "The quick quench leaves defects in some films, such as molecules of water, or silicon with under four anions."], "against_photoemission": "This very pair wasn't compared. In the check's SiO₂ on monolayer MoS₂, the insulator's conduction edge over the channel's valence edge is 1.41 eV above one group's measured value. In the check's SiO₂ on multilayer MoS₂, the insulator's conduction edge over the channel's valence edge is 0.97 eV above one group's measured value. Nitrogen moves the valence edge, and this design may miss by another amount.", "this_stack": {"electron_barrier_ev": 2.381, "hole_barrier_ev": 1.487, "r2scan_gap_at_one_k_point_ev": 0.097}, "mean_of_all_stacks": {"electron_barrier_ev": 2.565, "hole_barrier_ev": 1.308, "percent_with_a_gap": 75.0}, "partly_crystallised": false, "strongest_bragg_peak_of_the_cations": 0.252, "closest_pair_across_without_hydrogen": {"atoms": "S–N", "angstrom": 2.91}, "hydrogens_on_no_anion": 0, "oxygens_with_two_or_more_hydrogens": 2, "silicons_with_under_four_anions": 4, "quench_ps": 14.4, "structure_from_learned_potential": {"lattice_angstrom": [[11.0, 0.0, 0.0], [-5.5, 9.526, 0.0], [0.0, 0.0, 26.201]], "sites_fractional": [["Mo", 0.162, 0.674, 0.0593], ["S", 0.8266, 0.3403, 0.0003], ["S", 0.8271, 0.3406, 0.1192], ["Mo", 0.3255, 0.0057, 0.0597], ["S", 0.9943, 0.6742, 0.0006], ["S", 0.9946, 0.6735, 0.1191], ["Mo", 0.1603, 0.1729, 0.0595], ["S", 0.8272, 0.8406, 0.0004], ["S", 0.8257, 0.8411, 0.1192], ["Mo", 0.3266, 0.5063, 0.0597], ["S", 0.9939, 0.174, 0.9999], ["S", 0.9928, 0.1724, 0.1181], ["Mo", 0.4936, 0.8409, 0.0587], ["S", 0.1616, 0.5076, 0.0003], ["S", 0.1611, 0.5077, 0.1188], ["Mo", 0.4923, 0.3408, 0.0598], ["S", 0.158, 0.0054, 0.001], ["S", 0.16, 0.0071, 0.1197], ["Mo", 0.6599, 0.6737, 0.0596], ["S", 0.3262, 0.3396, 0.0002], ["S", 0.3259, 0.3402, 0.1192], ["Mo", 0.8261, 0.0071, 0.0591], ["S", 0.4932, 0.6729, 0.0001], ["S", 0.4937, 0.6753, 0.1188], ["Mo", 0.6604, 0.1737, 0.06], ["S", 0.3269, 0.8408, 0.9995], ["S", 0.328, 0.8398, 0.1182], ["Mo", 0.8267, 0.5064, 0.0598], ["S", 0.4939, 0.1744, 0.002], ["S", 0.4916, 0.1744, 0.1186], ["Mo", 0.9935, 0.8406, 0.0603], ["S", 0.6603, 0.5066, 0.0003], ["S", 0.6599, 0.5076, 0.119], ["Mo", 0.994, 0.3407, 0.0593], ["S", 0.6605, 0.0083, 0.9996], ["S", 0.6598, 0.0063, 0.1181], ["N", 0.8697, 0.4936, 0.8129], ["Al", 0.4079, 0.8256, 0.5343], ["O", 0.8075, 0.5975, 0.316], ["N", 0.6749, 0.5681, 0.4242], ["O", 0.063, 0.7562, 0.2666], ["N", 0.3547, 0.1632, 0.4883], ["N", 0.4383, 0.0935, 0.8912], ["O", 0.0498, 0.4016, 0.8912], ["N", 0.9668, 0.3356, 0.5356], ["O", 0.1682, 0.692, 0.8482], ["N", 0.9349, 0.5629, 0.6935], ["O", 0.9663, 0.6942, 0.4357], ["N", 0.0617, 0.477, 0.4422], ["O", 0.2225, 0.8231, 0.4246], ["Si", 0.3493, 0.1513, 0.6394], ["Si", 0.8302, 0.527, 0.6471], ["N", 0.8606, 0.2653, 0.7335], ["N", 0.1352, 0.2915, 0.723], ["Si", 0.6829, 0.0721, 0.2594], ["N", 0.1562, 0.9465, 0.8316], ["Si", 0.4745, 0.3624, 0.6914], ["N", 0.1324, 0.7867, 0.7564], ["Si", 0.2465, 0.1237, 0.8477], ["Al", 0.3062, 0.4684, 0.7268], ["Si", 0.4506, 0.8307, 0.3331], ["O", 0.3901, 0.4438, 0.7823], ["Si", 0.3499, 0.8751, 0.6252], ["O", 0.5675, 0.4193, 0.5103], ["O", 0.3927, 0.1468, 0.2832], ["O", 0.6255, 0.5, 0.8314], ["N", 0.458, 0.5109, 0.6838], ["N", 0.7299, 0.0082, 0.6698], ["N", 0.0221, 0.0427, 0.6567], ["O", 0.1596, 0.0394, 0.4159], ["Si", 0.0467, 0.2811, 0.854], ["Al", 0.3561, 0.0427, 0.5401], ["Si", 0.7963, 0.5921, 0.8256], ["Si", 0.9049, 0.2703, 0.2736], ["Al", 0.0673, 0.0091, 0.5965], ["N", 0.1891, 0.7544, 0.6505], ["Si", 0.4858, 0.1115, 0.8207], ["N", 0.3969, 0.5375, 0.4049], ["N", 0.79, 0.4074, 0.5985], ["Al", 0.5329, 0.3116, 0.3025], ["O", 0.5396, 0.587, 0.2406], ["O", 0.8463, 0.4686, 0.3962], ["Si", 0.0462, 0.3714, 0.7394], ["Si", 0.677, 0.5624, 0.2751], ["Si", 0.5411, 0.2618, 0.5003], ["N", 0.4715, 0.8493, 0.397], ["N", 0.9892, 0.8165, 0.5845], ["Si", 0.7181, 0.2953, 0.3967], ["Si", 0.9267, 0.1894, 0.5745], ["N", 0.0074, 0.4026, 0.3139], ["Si", 0.0428, 0.8695, 0.78], ["O", 0.4398, 0.959, 0.487], ["N", 0.7388, 0.6022, 0.6312], ["O", 0.628, 0.2622, 0.4491], ["O", 0.3975, 0.6922, 0.4978], ["O", 0.8241, 0.6426, 0.893], ["N", 0.0061, 0.9901, 0.753], ["Si", 0.5156, 0.4813, 0.3931], ["O", 0.3191, 0.9019, 0.2335], ["O", 0.6686, 0.1995, 0.6554], ["O", 0.2775, 0.4592, 0.2871], ["Si", 0.2661, 0.367, 0.4189], ["O", 0.7689, 0.0561, 0.5663], ["Si", 0.2232, 0.8325, 0.8144], ["Si", 0.6659, 0.9372, 0.6105], ["Al", 0.036, 0.5129, 0.8423], ["O", 0.3882, 0.0265, 0.6478], ["Al", 0.8325, 0.6327, 0.3823], ["O", 0.9621, 0.8154, 0.3604], ["N", 0.4904, 0.8666, 0.5992], ["N", 0.5933, 0.3826, 0.7396], ["N", 0.6493, 0.1788, 0.802], ["Al", 0.7459, 0.3496, 0.7653], ["N", 0.2063, 0.3372, 0.4833], ["N", 0.3807, 0.3068, 0.402], ["N", 0.0307, 0.3216, 0.229], ["O", 0.7353, 0.9415, 0.7835], ["Si", 0.2071, 0.7598, 0.2647], ["Si", 0.4985, 0.3882, 0.7923], ["O", 0.7182, 0.9572, 0.2395], ["O", 0.3928, 0.9397, 0.8113], ["N", 0.268, 0.8589, 0.5635], ["O", 0.0695, 0.3918, 0.8033], ["N", 0.2571, 0.1141, 0.5816], ["Al", 0.2279, 0.2113, 0.5271], ["N", 0.5066, 0.305, 0.6343], ["O", 0.4112, 0.0688, 0.399], ["Si", 0.4403, 0.0462, 0.2572], ["Si", 0.904, 0.4532, 0.5509], ["N", 0.8663, 0.7576, 0.8002], ["O", 0.1892, 0.6143, 0.2418], ["Al", 1.0, 0.353, 0.3819], ["N", 0.5929, 0.1287, 0.2248], ["Si", 0.1059, 0.7539, 0.5923], ["Si", 0.389, 0.9266, 0.4275], ["N", 0.8388, 0.4934, 0.498], ["O", 0.932, 0.2523, 0.6312], ["N", 0.168, 0.5435, 0.723], ["Si", 0.8042, 0.7293, 0.5851], ["N", 0.4026, 0.211, 0.8129], ["Si", 0.8005, 0.183, 0.674], ["Si", 0.1396, 0.463, 0.2674], ["O", 0.7795, 0.7395, 0.2574], ["Al", 0.6411, 0.7797, 0.2507], ["Si", 0.1093, 0.6593, 0.7077], ["O", 0.8968, 0.1504, 0.8422], ["Si", 0.3262, 0.1423, 0.4233], ["Si", 0.4436, 0.56, 0.294], ["Al", 0.8409, 0.9292, 0.6698], ["N", 0.5498, 0.1782, 0.5529], ["N", 0.5108, 0.7354, 0.3039], ["Si", 0.9484, 0.5395, 0.4478], ["N", 0.7246, 0.8156, 0.6129], ["N", 0.3335, 0.1013, 0.9052], ["Al", 0.0919, 0.8604, 0.4086], ["Al", 0.4297, 0.6944, 0.4351], ["O", 0.6375, 0.4132, 0.2506], ["Si", 0.825, 0.8705, 0.7681], ["N", 0.5331, 0.4862, 0.3251], ["O", 0.7531, 0.6841, 0.5253], ["Al", 0.63, 0.6547, 0.6675], ["O", 0.5352, 0.9918, 0.2996], ["Al", 0.7738, 0.1151, 0.7943], ["O", 0.0219, 0.9811, 0.2743], ["Si", 0.1203, 0.1364, 0.7078], ["O", 0.7512, 0.7845, 0.7135], ["O", 0.0439, 0.5972, 0.5676], ["N", 0.299, 0.1959, 0.694], ["Si", 0.6237, 0.2662, 0.6083], ["O", 0.2872, 0.7824, 0.3197], ["Al", 0.9381, 0.7832, 0.2941], ["O", 0.0411, 0.1373, 0.5552], ["O", 0.1251, 0.3017, 0.3856], ["Si", 0.7123, 0.5505, 0.489], ["Si", 0.0857, 0.3863, 0.489], ["O", 0.8199, 0.2295, 0.3931], ["N", 0.1727, 0.228, 0.863], ["O", 0.6295, 0.2822, 0.3471], ["H", 0.6247, 0.2021, 0.1971], ["H", 0.0327, 0.2957, 0.1921], ["H", 0.1137, 0.0418, 0.2892], ["H", 0.0336, 0.9971, 0.2378], ["H", 0.9162, 0.7095, 0.9063], ["H", 0.7675, 0.5762, 0.92], ["H", 0.2553, 0.3111, 0.8808], ["H", 0.4863, 0.0686, 0.92]]}, "structure_after_r2scan": {"lattice_angstrom": [[11.0, 0.0, 0.0], [-5.5, 9.526, 0.0], [0.0, 0.0, 26.201]], "sites_fractional": [["Mo", 0.1461, 0.6967, 0.059], ["S", 0.8119, 0.3635, 0.999], ["S", 0.8137, 0.3635, 0.1194], ["Mo", 0.3118, 0.03, 0.0595], ["S", 0.9794, 0.6973, 0.0002], ["S", 0.9793, 0.6964, 0.1191], ["Mo", 0.1455, 0.1966, 0.0586], ["S", 0.8123, 0.8625, 0.9988], ["S", 0.8107, 0.864, 0.1187], ["Mo", 0.3121, 0.5305, 0.059], ["S", 0.9789, 0.197, 0.9986], ["S", 0.9765, 0.1939, 0.1168], ["Mo", 0.4785, 0.8631, 0.0585], ["S", 0.1458, 0.5308, 0.9993], ["S", 0.145, 0.5299, 0.1184], ["Mo", 0.4784, 0.3642, 0.0595], ["S", 0.1442, 0.0286, 0.0], ["S", 0.1448, 0.0304, 0.1191], ["Mo", 0.6457, 0.6974, 0.0589], ["S", 0.3125, 0.3636, 0.9992], ["S", 0.3111, 0.3635, 0.1189], ["Mo", 0.8111, 0.0289, 0.0577], ["S", 0.4787, 0.6965, 0.9991], ["S", 0.4793, 0.698, 0.1187], ["Mo", 0.6471, 0.1982, 0.0597], ["S", 0.3116, 0.8641, 0.9992], ["S", 0.3127, 0.8628, 0.1181], ["Mo", 0.8125, 0.5289, 0.0595], ["S", 0.4798, 0.1986, 0.0012], ["S", 0.4788, 0.1976, 0.1192], ["Mo", 0.9777, 0.8634, 0.0596], ["S", 0.6461, 0.5298, 0.9997], ["S", 0.6461, 0.5309, 0.1189], ["Mo", 0.9782, 0.3636, 0.0584], ["S", 0.6442, 0.0312, 0.9988], ["S", 0.6464, 0.0288, 0.1178], ["N", 0.8723, 0.4839, 0.8134], ["Al", 0.408, 0.816, 0.5346], ["O", 0.8105, 0.5918, 0.3149], ["N", 0.6794, 0.5634, 0.4239], ["O", 0.067, 0.7441, 0.2665], ["N", 0.36, 0.1592, 0.4883], ["N", 0.4396, 0.0818, 0.8926], ["O", 0.054, 0.3937, 0.8918], ["N", 0.9695, 0.3287, 0.5349], ["O", 0.1711, 0.683, 0.8486], ["N", 0.941, 0.5548, 0.6927], ["O", 0.9691, 0.6882, 0.4359], ["N", 0.0658, 0.4719, 0.4414], ["O", 0.225, 0.8164, 0.4275], ["Si", 0.3534, 0.1447, 0.639], ["Si", 0.8344, 0.5192, 0.6469], ["N", 0.8636, 0.2569, 0.734], ["N", 0.139, 0.2835, 0.7233], ["Si", 0.7055, 0.0841, 0.2627], ["N", 0.1583, 0.9372, 0.8311], ["Si", 0.4791, 0.3541, 0.6919], ["N", 0.1358, 0.7778, 0.7564], ["Si", 0.2491, 0.1136, 0.8479], ["Al", 0.3105, 0.46, 0.7269], ["Si", 0.4542, 0.8283, 0.3346], ["O", 0.393, 0.4329, 0.7827], ["Si", 0.353, 0.8684, 0.6251], ["O", 0.5732, 0.4149, 0.5101], ["O", 0.3963, 0.1406, 0.2836], ["O", 0.6284, 0.4916, 0.8324], ["N", 0.4626, 0.5025, 0.6841], ["N", 0.7332, 0.0017, 0.6695], ["N", 0.0247, 0.0369, 0.6565], ["O", 0.1619, 0.0313, 0.4176], ["Si", 0.05, 0.2727, 0.8546], ["Al", 0.362, 0.0368, 0.5394], ["Si", 0.7991, 0.5827, 0.8256], ["Si", 0.9019, 0.3208, 0.2607], ["Al", 0.0714, 0.0041, 0.5964], ["N", 0.1933, 0.746, 0.6506], ["Si", 0.4889, 0.1015, 0.822], ["N", 0.3996, 0.5299, 0.4052], ["N", 0.7942, 0.4014, 0.5981], ["Al", 0.5363, 0.3061, 0.3008], ["O", 0.5438, 0.5872, 0.2421], ["O", 0.8497, 0.4641, 0.3956], ["Si", 0.0499, 0.3635, 0.7397], ["Si", 0.6793, 0.559, 0.2744], ["Si", 0.546, 0.2573, 0.4997], ["N", 0.4741, 0.8427, 0.399], ["N", 0.9936, 0.8112, 0.5845], ["Si", 0.7218, 0.2901, 0.3957], ["Si", 0.9303, 0.184, 0.5741], ["N", 0.0166, 0.4139, 0.312], ["Si", 0.0454, 0.8598, 0.7795], ["O", 0.4421, 0.9528, 0.4886], ["N", 0.7451, 0.597, 0.6315], ["O", 0.6319, 0.2572, 0.4485], ["O", 0.392, 0.6804, 0.4984], ["O", 0.8277, 0.633, 0.893], ["N", 0.0084, 0.9798, 0.7524], ["Si", 0.519, 0.4745, 0.3931], ["O", 0.3239, 0.8959, 0.2354], ["O", 0.6733, 0.1951, 0.6554], ["O", 0.2866, 0.4539, 0.2918], ["Si", 0.2672, 0.3592, 0.4174], ["O", 0.7725, 0.0494, 0.5662], ["Si", 0.2259, 0.8232, 0.8145], ["Si", 0.6692, 0.9307, 0.6103], ["Al", 0.0388, 0.5043, 0.8428], ["O", 0.3922, 0.0199, 0.6478], ["Al", 0.8371, 0.6265, 0.3811], ["O", 0.9698, 0.8069, 0.3592], ["N", 0.494, 0.8608, 0.5991], ["N", 0.5967, 0.3725, 0.7406], ["N", 0.6526, 0.1682, 0.8036], ["Al", 0.7478, 0.3383, 0.7668], ["N", 0.2081, 0.3285, 0.4823], ["N", 0.3825, 0.2994, 0.4016], ["N", 0.0476, 0.3272, 0.2292], ["O", 0.7383, 0.9316, 0.7842], ["Si", 0.2142, 0.7527, 0.266], ["Si", 0.5024, 0.3787, 0.793], ["O", 0.7187, 0.9543, 0.2382], ["O", 0.3954, 0.9306, 0.8115], ["N", 0.271, 0.8529, 0.564], ["O", 0.0707, 0.382, 0.8039], ["N", 0.2614, 0.1081, 0.5814], ["Al", 0.2333, 0.2068, 0.5266], ["N", 0.5111, 0.2983, 0.6346], ["O", 0.4133, 0.0609, 0.3999], ["Si", 0.447, 0.0386, 0.2599], ["Si", 0.9076, 0.4472, 0.5502], ["N", 0.8688, 0.7474, 0.7993], ["O", 0.2131, 0.6156, 0.2427], ["Al", 0.0016, 0.3475, 0.3768], ["N", 0.597, 0.1218, 0.2265], ["Si", 0.1088, 0.7467, 0.5926], ["Si", 0.3918, 0.9198, 0.4288], ["N", 0.8426, 0.4873, 0.4974], ["O", 0.9351, 0.2458, 0.6311], ["N", 0.1729, 0.5354, 0.7235], ["Si", 0.8086, 0.7228, 0.5851], ["N", 0.4079, 0.2031, 0.8149], ["Si", 0.8039, 0.1766, 0.6739], ["Si", 0.1518, 0.4604, 0.2694], ["O", 0.7835, 0.7368, 0.2576], ["Al", 0.6454, 0.7803, 0.2527], ["Si", 0.1141, 0.6511, 0.7076], ["O", 0.9001, 0.1408, 0.8435], ["Si", 0.3291, 0.1357, 0.4233], ["Si", 0.4509, 0.5592, 0.2965], ["Al", 0.8437, 0.9219, 0.6697], ["N", 0.5543, 0.1737, 0.5525], ["N", 0.518, 0.7335, 0.3069], ["Si", 0.9528, 0.5338, 0.4471], ["N", 0.7269, 0.8079, 0.613], ["N", 0.3325, 0.085, 0.9056], ["Al", 0.0956, 0.8529, 0.4085], ["Al", 0.4263, 0.6845, 0.4356], ["O", 0.6378, 0.4101, 0.2488], ["Si", 0.8276, 0.8606, 0.7679], ["N", 0.5396, 0.4826, 0.3256], ["O", 0.7579, 0.6789, 0.5252], ["Al", 0.6337, 0.6473, 0.6669], ["O", 0.5325, 0.9838, 0.3027], ["Al", 0.777, 0.1047, 0.7954], ["O", 0.0207, 0.9732, 0.2737], ["Si", 0.1237, 0.1282, 0.7076], ["O", 0.753, 0.7767, 0.7132], ["O", 0.0479, 0.5913, 0.5671], ["N", 0.3026, 0.188, 0.6939], ["Si", 0.6281, 0.2605, 0.6077], ["O", 0.2879, 0.7741, 0.3226], ["Al", 0.9443, 0.7774, 0.2925], ["O", 0.0453, 0.1326, 0.5554], ["O", 0.1256, 0.2954, 0.385], ["Si", 0.7176, 0.546, 0.4882], ["Si", 0.0875, 0.3787, 0.4874], ["O", 0.8242, 0.226, 0.393], ["N", 0.179, 0.2226, 0.8617], ["O", 0.6318, 0.2802, 0.3472], ["H", 0.6335, 0.2157, 0.209], ["H", 0.0547, 0.3291, 0.1908], ["H", 0.1164, 0.0474, 0.2797], ["H", 0.9776, 0.0069, 0.2495], ["H", 0.9185, 0.6963, 0.9083], ["H", 0.7584, 0.5783, 0.9194], ["H", 0.2682, 0.315, 0.8706], ["H", 0.4866, 0.0561, 0.9215]]}, "definitions": "The barrier for holes is the channel's valence edge less the insulator's, and that for electrons is the insulator's conduction edge less the channel's. By our own rule, the glass's valence edge passes over one filled level for every 20 anions, which in oxides usually puts it 0.2 to 0.7 eV under the highest, and with nitrogen can put it further. Its conduction edge passes over up to as many empty levels that are spread over fewer than ten atoms.", "run_times": ["r²SCAN and HSE06 on the channel in our DFT code, 2 runs (3 to 12 atoms): 8 to 30 s each on 16 vCPUs (AMD EPYC, Intel Xeon).", "melt, quench and vibrations of the glass with PET-MAD, 6 runs (124 atoms): 2,562 to 3,800 s each on 4 vCPUs (AMD EPYC).", "r²SCAN relaxation of the glass in our DFT code, 6 runs (124 atoms): 82 to 322 s each on 16 vCPUs (AMD EPYC, Intel Xeon).", "levels of the glass in our DFT code, once with HSE06 and twice with dielectric-dependent PBE0, 6 runs (124 atoms): 240 to 288 s each on 16 vCPUs (AMD EPYC).", "melt and quench of the film with PET-MAD, 16 runs (150 atoms): 2,241 to 3,450 s each on 4 vCPUs (AMD EPYC).", "relaxation of the sheet on the film with PET-MAD and D3, 16 runs (186 atoms): 435 to 943 s each on 4 vCPUs (AMD EPYC).", "r²SCAN+rVV10 relaxation of the stack in our DFT code, 16 runs (186 atoms): 49 to 140 s each on 16 vCPUs (AMD EPYC, Intel Xeon)."]}